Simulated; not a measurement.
{"formula": "CsBaLaCl6", "space_group": "P-31c", "property": "relaxed structure and formation energy", "method": {"name": "r²SCAN+rVV10", "program": "dft"}, "notes": ["A learned potential took the relaxation's first steps, and DFT finished it. No distortion of lower symmetry was looked for, except any that an order of spins or orbitals brings, so the crystal may be unstable against one.", "The hull is built from a list of measured and predicted phases of these elements, in the same method. Most of those were relaxed by a learned potential and then loosely by DFT, which in a few left the potential's cell as it was.", "The formation energy is relative to bcc Cs, bcc Ba, double hcp La and Cl₂ molecules.", "Our list of phases has no other structure of this formula, so none was compared.", "The gap of a halide in r²SCAN+rVV10 is typically 25 to 35% too narrow, by our tests."], "structure": {"cell": {"a": 7.902, "c": 13.041}, "sites": [["Cs", "2b", 0, 0, 0], ["Ba", "2c", "1/3", "2/3", 0.25], ["La", "2d", "2/3", "1/3", 0.25], ["Cl", "12i", 0.0251, 0.3887, 0.6311]], "relaxed_in": "r²SCAN+rVV10", "before_relaxation": {"source": "a calculated one from the Alexandria database", "space_group": "P-31c", "cell": {"a": 7.925, "c": 14.275}, "sites": [["Cs", "2b", 0, 0, 0], ["Ba", "2c", "1/3", "2/3", 0.25], ["La", "2d", "2/3", "1/3", 0.25], ["Cl", "12i", 0.0272, 0.3859, 0.6406]]}}, "values": {"formation_energy_eV_per_atom": -2.703, "energy_above_hull_meV_per_atom": 125, "cohesive_energy_eV_per_atom": 4.38, "band_gap_eV": 5.34, "gap_is_direct": true, "least_direct_gap_eV": 5.34, "density_g_per_cm3": 2.93, "volume_Å3_per_atom": 39.18, "magnetic_order": "none", "dimensions_of_bonding": 3, "is_polar": false, "nearest_neighbours_Å": {"La–Cl": 2.79, "Ba–Cl": 3.06, "Cs–Cl": 3.43}, "neighbours": {"Cs": "6 Cl at 3.43 Å [CsCl₆ octahedron, angles 83 to 97°]", "Ba": "6 Cl at 3.06 Å [BaCl₆ octahedron, angles 74 to 97°]", "La": "6 Cl at 2.79 Å [LaCl₆ octahedron, angles 82 to 94°]", "Cl": "1 La at 2.79 Å, 1 Ba at 3.06 Å and 1 Cs at 3.43 Å"}, "lowest_mixture_of_other_formulas": [{"formula": "Ba9La5Cl33", "space_group": "P-1", "share_of_atoms": 0.522, "formation_energy_eV_per_atom": -2.97, "structure_is_from": "the Materials Project"}, {"formula": "Cs2LaCl5", "space_group": "Pnma", "share_of_atoms": 0.444, "formation_energy_eV_per_atom": -2.646, "structure_is_from": "the Materials Project"}, {"formula": "BaCl2", "space_group": "Pnma", "share_of_atoms": 0.033, "formation_energy_eV_per_atom": -3.03, "structure_is_from": "the Materials Project"}], "energy_above_that_mixture_meV_per_atom": 125}, "notes_on_the_results": {"notes": ["Through its 6 Cl, Ba shares edges with 3 La. Through its 6 Cl, La shares edges with 3 Ba. That count leaves out Cs.", "No moments survive from a start with parallel spins.", "The band gap is direct, at a point near k = (0.55, −0.24, 0.35). The conduction bands are as low at M, to within 0.01 eV. Here k is in the reciprocal axes of the conventional cell."], "on_the_method": {"known_error": "On compounds with a large volume per atom in our tests, it missed measured formation enthalpies by 0.06 eV per atom and volumes by 1.7% on average. Its competing phases and elements may have used any of our builds. Put on one zero, their energies agreed within 0.13 meV per atom in nine of ten, but about one magnetic run in fifty ended in another state."}}, "run_times": {"relaxation_and_ground_state": ["The learned potential PET-MAD, first guess at the structure, which DFT may not use (18 atoms): 14 s on 4 vCPUs (AMD EPYC).", "r²SCAN+rVV10 single point (18 atoms, 18 k-points, spin-polarised): 44 s on 4 vCPUs (Intel Xeon).", "r²SCAN+rVV10 relaxation, 3 runs (18 atoms): from 7 s (18 k-points, 7 steps) to 11 s (18 k-points, 2 steps) on 16 vCPUs, summing to 27 s.", "r²SCAN+rVV10 single point with band energies, 3 runs (18 atoms, 18 k-points): from 10 s (bands at 15 k-points) to 16 s (bands at 28 k-points) on 16 vCPUs (Intel Xeon), summing to 41 s.", "Together these used 22 vCPU-minutes."]}}